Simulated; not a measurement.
{"formula": "KCd(NO2)3", "space_group": "R3", "property": "spin–orbit splittings at the band edges", "method": {"name": "r²SCAN with spin–orbit coupling", "program": "dft", "known_error": "In our tests on 11 semiconductors with no atom heavier than tellurium, r²SCAN's split-off energies were typically 5% under the measured ones (in Carrier and Wei, arXiv:cond-mat/0403409), while its gaps are usually too narrow, and its spin splittings have had only one test against measurement (Sakano et al., arXiv:1205.3005)."}, "notes": ["The bands, and so the gap, were made self-consistent with spin–orbit coupling, with no atom moved.", "Coordinates of k are in the reciprocal axes of the conventional cell.", "The remaining notes are on the crystal's structure and ground state.", "The gap in r²SCAN is typically 20 to 30% too narrow, by our tests."], "caution": "The crystal's structure or ground state is in some doubt; see the notes after the results.", "values": {"r²SCAN_gap_without_the_coupling_eV": 2.68, "r²SCAN_gap_with_the_coupling_eV": 2.68, "valence_top_at": "Γ", "conduction_bottom_at": "near k = (0.58, −0.08, 0.42)", "valence_spin_splitting_meV": 0, "valence_spin_splitting_coefficient_α_eV_Å": "under 0.05", "conduction_spin_splitting_meV": 1, "conduction_spin_splitting_coefficient_α_eV_Å": "under 0.05"}, "structure": {"cell": {"a": 7.589, "c": 9.032}, "sites": [["K", "3a", 0, 0, 0], ["Cd", "3a", 0, 0, 0.4726], ["N", "9b", 0.1676, 0.3882, 0.317], ["O", "9b", -0.0004, 0.2331, 0.289], ["O", "9b", 0.1146, 0.7385, 0.4253]], "relaxed_in": "r²SCAN", "starting_structure": "a measured one from the Crystallography Open Database"}, "ground_state": {"method": "r²SCAN", "program": "dft", "energy_above_hull_meV_per_atom": 112, "magnetic_order": "none"}, "notes_on_the_results": {"notes": ["Without the coupling, the conduction edge at the zone-boundary point k = (0.5, 0, 0.5) has three levels within 224 meV. With it, the second pair of levels there lies 144 meV higher than the first, and the third 224 meV higher. The closest fit to one threefold level has a split-off energy of 3.8 meV. That doesn't count as a value, since unrelated levels can fit so small an energy by chance.", "Without the coupling, the valence edge isn't a threefold level that lies clear of the other bands, so it gets no split-off energy.", "Spins at the valence edge: the band's two branches lie within 1 meV of each other. Near Γ they have no splitting that is linear in k, or one with a coefficient under 0.05 eV Å. The fit gives about 0.017, which is too small to be resolved here.", "Spins at the conduction edge: the band's two branches lie within 1 meV of each other. Near the zone-boundary point k = (0.5, 0, 0.5) they have no splitting that is linear in k, or one with a coefficient under 0.05 eV Å.", "The remaining notes are on the crystal's structure and ground state.", "Learned potentials relaxed some other structures of this formula and put them higher, and DFT didn't calculate them, so one may still be lower."]}, "run_times": {"this_property": ["r²SCAN+SOC single point with band energies (11 atoms, 54 k-points, with a search for the band edges over many further k-points): 16 s on 16 vCPUs (AMD EPYC)."]}}